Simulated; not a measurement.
{"fragment": "Al(acac)I2", "formula": "AlC5H7O2I2", "abbreviations": {"acac": "acetylacetonate, C5H7O2"}, "face": "θ-CuAl₂(001)", "about": "Part of a network of reactions for the thermal atomic layer deposition of CuAl2 on itself. The slab was cut from the crystal at rev-vdW-DF2's lattice (a = 6.044, c = 4.870 Å), and is 7.1 Å thick, with its lowest 55% of atoms held and Al outermost. In rev-vdW-DF2 it had the lowest surface energy of 29 endings of 9 low-index faces that aren't polar, each in its smallest cell, at chemical potentials midway between those of the film's equilibria with its two neighbouring solids. In rev-vdW-DF2's tests of this slab with Cl, CO and an adatom, a finer k-mesh than the energies' moved an energy of adsorption by up to 0.07 eV (5.8%), a wider cell (where the site was the same) by 0.02 eV (1.8%), and more held layers by 0.10 eV (8.0%), where the percentages are of those energies' mean size. The film is taken to be this form of the crystal, though it may grow in another, or be amorphous.", "method": "Plane-wave PAW DFT. rev-vdW-DF2 made the structures and vibrations, from starts that learned potentials proposed, and r²SCAN+rVV10, optB88-vdW and RPBE are single points on those structures. optB88-vdW is close kin to rev-vdW-DF2, so their agreement shows little, and RPBE has no dispersion, so it binds large fragments too weakly. A star marks what is adsorbed. Each fragment is alone in its cell on a clean face, where a film that grows is crowded and rough. Energies are electronic, with no zero-point energy unless they say so. The slab is Al80Cu30, with its lowest 60 atoms held, in a cell of 1.83 nm² by 25 Å, with a dipole correction. Its k-mesh is 2×2 shifted for structures and 3×3 for energies, which are extrapolated from a Gaussian smearing of 0.2 eV. Each energy had a search for lower electronic states. rev-vdW-DF2's also tested for a magnet, and the other methods have spin only where it found one. Free molecules and solids were relaxed in rev-vdW-DF2 too, in cells and meshes of their own, and each method has one cutoff for them and the slab. Atoms count as bonded within 1.22 times the sum of their covalent radii plus 0.1 Å, and hollows of different stacking aren't told apart. Wavenumbers are with the slab held still, so by the reduced mass the stretch of a bond to one of its atoms is too low, by up to about half where that atom is much the lighter.", "search": "The learned potential PET-MAD relaxed 112 starts, which were made by docking it at random sites. It then tried 96 changes to the lowest. Another learned potential relaxed 144 more starts. DFT relaxed 4 of the proposed structures.", "known_errors": ["Against 9 binding energies of H, O and small molecules on Ru, Rh and Ir, derived from measurements, the mean absolute error was 0.33 eV (29% of the mean size) in rev-vdW-DF2, 0.49 (43%) in r²SCAN+rVV10, 0.33 (29%) in optB88-vdW and 0.29 (25%) in RPBE. In rev-vdW-DF2, all of them were too strong. RPBE's error is mostly that of NH₃ and two alkanes, which it binds too weakly or not at all. In rev-vdW-DF2, 7 differences between them of over 0.2 eV (0.61 on average) were 25% off, and 100% had the right sign. So rev-vdW-DF2 missed our pass mark (0.2 eV and 25%, with differences under 50% off and 85% right in sign). Trends between faces are barely tested. No measured case had a halogen, a precursor or a large ligand, or was on Mo or a compound.", "In all 26 whole reactions that were checked against tabulated enthalpies (of metal halides, carbonyls and RuO₄), all four methods put the way from the gaseous precursor to the film too far uphill, by a mean 1.6 to 1.9 eV a molecule (47% to 57% of the mean size). Their spread doesn't show this error, and how it's shared among the steps is unknown.", "A random 75 early fragments were searched again, about three times as hard and from another seed. In rev-vdW-DF2 that found a state over 0.1 eV lower (3% of a mean formation energy) in 6 of them, by at most 0.8 eV. The larger ones among them had had about 50 to 65 starts on PET-MAD, where later ones have 112."], "first_starts_that_became_something_else_on_PET-MAD": {"Al(acac)I* + I*": 49}, "adsorption_energy_eV": {"reaction": "Al(acac)I2(g) → Al(acac)I2*", "rev-vdW-DF2": -2.28, "r²SCAN+rVV10": -2.29, "optB88-vdW": -2.47, "RPBE": -0.49, "range": "1.98 eV, 105% of their mean size (0.19 eV without RPBE)", "signs": "agree"}, "desorption": {"about": "Whole, by detailed balance with an ideal gas, assuming that every collision sticks with no barrier, on 15 sites a nm². It may react sooner. The adsorbate's atoms vibrate harmonically on a rigid slab, with imaginary modes and those under 50 cm⁻¹ raised to that, which understates the entropy of what is loosely bound.", "°C": [200, 300, 400], "rev-vdW-DF2_zero_point_change_on_adsorbing_eV": -0.03, "free_energy_of_adsorption_at_10_Pa_eV": {"rev-vdW-DF2": [-0.72, -0.4, -0.08], "r²SCAN+rVV10": [-0.73, -0.4, -0.08], "optB88-vdW": [-0.91, -0.58, -0.26]}, "log10_rate_constant_per_s": {"rev-vdW-DF2": [-4.1, 0.1, 3.0], "r²SCAN+rVV10": [-4.1, 0.0, 3.0], "optB88-vdW": [-6.1, -1.5, 1.6], "range": [2.0, 1.6, 1.4]}, "unbound_at_this_structure_or_too_weakly_bound_for_a_rate_in": ["RPBE"]}, "in_rev-vdW-DF2": {"bonded": "Al to 2 Al; C to 1 Al; O to 1 Al (×2); I to 1 Al", "bonds_to_the_slab_Å": {"Al1–Al(s)": [2.72, 2.81], "C6–Al(s)": [2.17], "O7–Al(s)": [1.87], "O15–Al(s)": [1.89], "I17–Al(s)": [2.64]}, "own_bonds_Å": {"C2–C6": 1.52, "Al1–O7": 1.86, "C6–O7": 1.49, "C6–C8": 1.47, "C8–C10": 1.36, "C10–C11": 1.49, "Al1–O15": 1.9, "C10–O15": 1.41, "Al1–I16": 2.54, "Al1–I17": 3.2}, "bader_charge_e": -2.17, "bader_charges_e": {"Al1": 1.75, "C2": 0.03, "C6": -0.09, "O7": -1.44, "C8": -0.06, "C10": 0.37, "C11": 0.04, "O15": -1.45, "I16": -0.71, "I17": -0.7}, "work_function_eV": {"clean": 4.06, "with_it": 4.4}, "largest_move_of_a_slab_atom_Å": 0.47, "wavenumbers_cm-1": "19 25 35 55 84 89 101 112 124 144 183 189 227 249 259 274 320 355 374 384 406 486 523 545 567 694 733 829 848 923 988 1004 1010 1046 1141 1169 1280 1350 1354 1401 1416 1424 1435 1588 2904 2914 2960 2977 2996 3028 3060", "poses_and_their_eV_above_it_on_the_structures_mesh": [["Al to 2 Al; C to 1 Al; O to 1 Al (×2); I to 1 Al", 0.0], ["C to 1 Al; O to 1 Al (×2); I to 1 Al", 0.19], ["Al to 3 Al; C to 1 Al (×2); O to 1 Al; I to 1 Al (×2)", 0.23], ["C to 1 Al (×2); O to 1 Al; I to 1 Al", 0.24]], "structure_Å": "Al1 0.00 0.00 2.35; C2 3.59 -1.20 3.28; H3 3.65 -2.22 2.89; H4 2.97 -1.21 4.20; H5 4.61 -0.87 3.55; C6 2.99 -0.26 2.23; O7 1.63 -0.78 1.91; C8 2.93 1.13 2.70; H9 3.81 1.46 3.26; C10 1.92 2.04 2.61; C11 1.88 3.34 3.33; H12 1.14 3.28 4.14; H13 1.56 4.16 2.67; H14 2.86 3.59 3.76; O15 0.71 1.72 1.96; I16 -0.69 0.46 4.75; I17 -0.93 -3.02 2.85; Al(s) -1.47 -0.21 0.07; Al(s) 1.26 -1.15 0.12; Al(s) 4.08 -0.42 0.36; Al(s) 0.59 2.20 0.14; Al(s) -1.17 -3.34 0.24"}, "run_times": ["a search for a fragment's poses with the learned potential PET-MAD (127 atoms): 925 s on 16 vCPUs (AMD EPYC).", "relaxations with a learned potential, and not DFT (127 atoms): 35 s on one shared H100.", "rev-vdW-DF2 relaxation of a slab, 5 runs (110 to 127 atoms): 31 to 324 s each on 16 vCPUs (AMD EPYC).", "rev-vdW-DF2 single point on a slab, with a search for lower electronic states, 3 runs (110 to 127 atoms): 31 to 442 s each on 16 vCPUs (AMD EPYC).", "r²SCAN+rVV10 single point on a slab, with a search for lower electronic states, 2 runs (110 to 127 atoms): 165 to 248 s each on 16 vCPUs (AMD EPYC).", "optB88-vdW single point on a slab, with a search for lower electronic states, 2 runs (110 to 127 atoms): 66 to 115 s each on 16 vCPUs (AMD EPYC).", "RPBE single point on a slab, with a search for lower electronic states, 2 runs (110 to 127 atoms): 41 to 122 s each on 16 vCPUs (AMD EPYC).", "rev-vdW-DF2 force constants of an adsorbate by finite differences in the DFT code, 3 runs (127 atoms): 770 to 1,535 s each on 16 vCPUs (AMD EPYC)."]}